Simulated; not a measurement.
{"formula": "Sr4Nb3O10", "space_group": "I4/mmm", "property": "relaxed structure and formation energy", "method": {"name": "r²SCAN", "program": "dft", "known_error": "On oxides and halides in our tests, it missed measured formation enthalpies by 0.07 eV per atom and volumes by 1% on average. Its competing phases and elements may have used one too. Put on one zero, their energies agreed within 0.13 meV per atom in nine of ten, but about one magnetic run in fifty ended in another state."}, "notes": ["A learned potential took the relaxation's first steps, and DFT finished it. No distortion of lower symmetry was looked for, except any that an order of spins or orbitals brings, so the crystal may be unstable against one.", "The hull is built from a list of measured and predicted phases of these elements, in the same method. Most of those were relaxed by a learned potential and then loosely by DFT, which in a few left the potential's cell as it was.", "In our tests the cohesive energies of 22 transition metals missed by 0.4 eV per atom on average, and a compound carries its elements' errors in proportion.", "The states at the Fermi level are averaged over about 0.1 eV.", "A label such as Sr1 counts that element's sites, in the structure's order.", "The formation energy is relative to fcc Sr (ferromagnetic in r²SCAN, unlike the real metal; the moments lower it by about 8 meV per atom), bcc Nb and O₂ molecules.", "Our list of phases has no other structure of this formula, so none was compared."], "caution": "Some of these results are doubtful; see the notes after them.", "structure": {"cell": {"a": 4.039, "c": 28.663}, "sites": [["Sr", "4e", 0, 0, 0.2967], ["Sr", "4e", 0, 0, 0.4312], ["Nb", "2a", 0, 0, 0], ["Nb", "4e", 0, 0, 0.1409], ["O", "4c", 0, 0.5, 0], ["O", "4e", 0, 0, 0.0709], ["O", "4e", 0, 0, 0.2121], ["O", "8g", 0, 0.5, 0.1404]], "relaxed_in": "r²SCAN", "before_relaxation": {"source": "a calculated one from the Alexandria database", "space_group": "I4/mmm", "cell": {"a": 4.097, "c": 28.933}, "sites": [["Sr", "4e", 0, 0, 0.2967], ["Sr", "4e", 0, 0, 0.4311], ["Nb", "2a", 0, 0, 0], ["Nb", "4e", 0, 0, 0.1413], ["O", "4c", 0, 0.5, 0], ["O", "4e", 0, 0, 0.0712], ["O", "4e", 0, 0, 0.2126], ["O", "8g", 0, 0.5, 0.1409]]}}, "values": {"formation_energy_eV_per_atom": -3.076, "energy_above_hull_meV_per_atom": 11, "cohesive_energy_eV_per_atom": 6.3, "band_gap_eV": 0.0, "states_at_fermi_level_per_eV_per_atom": 0.24, "unenhanced_sommerfeld_coefficient_mJ_per_K2_per_mol_of_atoms": 0.57, "density_g_per_cm3": 5.61, "volume_Å3_per_atom": 13.75, "magnetic_order": "none", "list_of_orders": [{"order": "parallel spins", "energy_meV_per_magnetic_atom": -9.6}, {"order": "no moments", "energy_meV_per_magnetic_atom": 0}], "dimensions_of_bonding": 3, "is_polar": false, "nearest_neighbours_Å": {"Nb–O": 2.0, "Sr–O": 2.42}, "neighbours": {"Sr1": "9 O (1 at 2.42, 4 at 2.71 and 4 at 2.87 Å)", "Sr2": "12 O (4 at 2.82, 4 at 2.86 and 4 at 2.88 Å) [SrO₁₂ cuboctahedron]", "Nb1 and Nb2": "6 O at 2.00 to 2.04 Å [NbO₆ octahedron]", "O1, O2 and O4": "2 Nb at 2.00 to 2.03 Å (179 to 180° apart) and 4 Sr at 2.71 to 2.88 Å", "O3": "1 Nb at 2.04 Å and 5 Sr (1 at 2.42 and 4 at 2.87 Å)"}, "shortest_distances_of_other_pairs_Å": {"Sr–Nb": 3.37, "Sr–Sr": 3.86}, "lowest_mixture_of_other_formulas": [{"formula": "Sr4Nb2O9", "space_group": "P6_3/m", "share_of_atoms": 0.551, "formation_energy_eV_per_atom": -3.182, "structure_is_from": "the Materials Project"}, {"formula": "SrNb2O4", "space_group": "Pbcm", "share_of_atoms": 0.309, "formation_energy_eV_per_atom": -2.891, "structure_is_from": "the Materials Project"}, {"formula": "Sr6Nb2O11", "space_group": "P1", "share_of_atoms": 0.14, "formation_energy_eV_per_atom": -3.145, "structure_is_from": "Alexandria"}], "energy_above_that_mixture_meV_per_atom": 11}, "notes_on_the_results": {"notes": ["The relaxed crystal is itself among the listed phases, one from Alexandria.", "This is the lowest state found from seven collinear starts. The list's distances and energies, per magnetic atom, are from rougher runs with fewer k-points, on the structure relaxed from parallel spins. With the two compared states relaxed and with the full k-points, the lowest of them loses its moments. The atoms that count as magnetic here are 2/3 of the Nb."]}, "run_times": {"relaxation_and_ground_state": ["The learned potential PET-MAD, first guess at the structure, which DFT may not use (17 atoms): 14 s on 4 vCPUs (AMD EPYC).", "r²SCAN single point, 8 runs (17 atoms): from 7 s (49 k-points, spin-polarised) to 20 s (400 k-points) on 4 vCPUs (AMD EPYC), summing to 96 s.", "r²SCAN single point, 6 runs (spin-polarised): from 11 s (34 atoms, 64 k-points, light settings) to 19 s (34 atoms, 100 k-points, light settings) on 16 vCPUs (AMD EPYC), summing to 90 s.", "r²SCAN relaxation, 2 runs (17 atoms, 6 steps): 13 s (243 k-points) and 15 s (400 k-points) on 16 vCPUs (AMD EPYC).", "r²SCAN single point with band energies (17 atoms, 200 k-points, bands at 106 k-points): 13 s on 16 vCPUs (AMD EPYC).", "Together these used 42 vCPU-minutes."]}}